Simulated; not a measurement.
{"formula": "YScGe2", "space_group": "Pmc2_1", "property": "plasma frequency and Fermi velocity", "method": {"name": "r²SCAN", "program": "The DFT code and BoltzTraP2 26.3.1", "known_error": "In our tests on 28 metals, its plasma frequencies missed the measured ones by 13% in the median and were mostly too high, most of all in the magnets Fe and FeSn, at 1.7 and 2.6 times the measured."}, "notes": ["BoltzTraP2 interpolated the bands from 212 irreducible k-points. The sums over the Fermi surface are at 300 K, without spin–orbit coupling. The plasma frequency is Drude's, unscreened. All electrons are taken to have one mean free path λ, which isn't calculated. Correlations that make electrons heavier are left out."], "structure": {"cell": {"a": 3.851, "b": 5.616, "c": 7.753}, "sites": [["Y", "2a", 0, 0.1307, 0], ["Sc", "2b", 0.5, 0.3707, 0.3608], ["Ge", "2a", 0, 0.3976, 0.6369], ["Ge", "2b", 0.5, 0.1065, 0.7225]], "relaxed_in": "r²SCAN", "starting_structure": "a calculated one from the Alexandria database"}, "values": {"plasma_frequency_eV": 3.62, "rms_fermi_velocity_1e5_m_per_s": 4.96, "resistivity_times_mean_free_path_1e-16_ohm_m2": 19.0, "lowest_plasma_frequency_eV": 2.08, "highest_plasma_frequency_eV": 5.34, "resistivity_times_mean_free_path_along_best_axis_1e-16_ohm_m2": 8.89, "resistivity_times_mean_free_path_along_worst_axis_1e-16_ohm_m2": 52.5}, "ground_state": {"method": "r²SCAN", "program": "dft", "energy_above_hull_meV_per_atom": 40, "magnetic_order": "none"}, "notes_on_the_results": {"notes": ["The plasma frequency is 5.34 eV along a, 2.56 along b and 2.08 along c, with a root mean square of 3.62. On their own k-mesh, these sums have 0.43 states per eV and atom at the Fermi level.", "The resistivity times λ is 8.89 × 10⁻¹⁶ Ω m² along a, 38.1 along b and 52.5 along c, with a harmonic mean of 19.0.", "The remaining notes are on the crystal's structure and ground state.", "Another structure of this formula, one from Alexandria in space group Amm2, lies 7 meV per atom below the crystal."]}, "run_times": {"this_property": ["r²SCAN single point with band energies (8 atoms, 280 k-points, bands at 84 k-points): 46 s on 4 vCPUs (Intel Xeon).", "r²SCAN single point with band energies, 2 runs (8 atoms, 280 k-points): 7 s (bands at 212 k-points) and 9 s (bands at 320 k-points) on 16 vCPUs (AMD EPYC).", "BoltzTraP2, band interpolation and Boltzmann transport, 2 runs (8 atoms, 5 bands): 4 s (84 irreducible k-points) and 4 s (212 irreducible k-points) on 4 vCPUs (AMD EPYC).", "Together these used 7.9 vCPU-minutes."]}}